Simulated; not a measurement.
{"formula": "HfTi5C6", "space_group": "C2/m", "property": "relaxed structure and formation energy", "method": {"name": "r²SCAN", "program": "dft", "known_error": "On alloys and other crystals with few anions or none in our tests, it missed measured formation enthalpies by 0.05 eV per atom and volumes by 1.5% on average. Its competing phases and elements may have used one too. Put on one zero, their energies agreed within 0.13 meV per atom in nine of ten, but about one magnetic run in fifty ended in another state."}, "notes": ["A learned potential took the relaxation's first steps, and DFT finished it. No distortion of lower symmetry was looked for, except any that an order of spins or orbitals brings, so the crystal may be unstable against one.", "The values with spin–orbit coupling rest on a further run, with no atom moved. All the others leave it out.", "The hull is built from a list of measured and predicted phases of these elements, in the same method. Most of those were relaxed by a learned potential and then loosely by DFT, which in a few left the potential's cell as it was.", "In our tests the cohesive energies of 22 transition metals missed by 0.4 eV per atom on average, and a compound carries its elements' errors in proportion.", "The states at the Fermi level are averaged over about 0.1 eV.", "A label such as Ti1 counts that element's sites, in the structure's order.", "The formation energy is relative to hcp Hf, ω-Ti (lower in r²SCAN than its usual form) and graphite.", "Our list of phases has no other structure of this formula, so none was compared."], "structure": {"cell": {"a": 5.373, "b": 9.306, "c": 5.372, "beta": 109.47}, "sites": [["Hf", "2a", 0, 0, 0], ["Ti", "2d", 0, 0.5, 0.5], ["Ti", "4g", 0, 0.3335, 0], ["Ti", "4h", 0, 0.1675, 0.5], ["C", "4i", 0.2555, 0, 0.7462], ["C", "8j", 0.2451, 0.33, 0.7453]], "relaxed_in": "r²SCAN", "before_relaxation": {"source": "a calculated one from the Alexandria database", "space_group": "C2/m", "cell": {"a": 5.386, "b": 9.32, "c": 5.385, "beta": 109.51}, "sites": [["Hf", "2a", 0, 0, 0], ["Ti", "2d", 0, 0.5, 0.5], ["Ti", "4g", 0, 0.3334, 0], ["Ti", "4h", 0, 0.1673, 0.5], ["C", "4i", 0.2555, 0, 0.746], ["C", "8j", 0.245, 0.3299, 0.7451]]}}, "values": {"formation_energy_eV_per_atom": -0.968, "energy_above_hull_meV_per_atom": 30, "cohesive_energy_eV_per_atom": 7.26, "band_gap_eV": 0.0, "states_at_fermi_level_per_eV_per_atom": 0.13, "unenhanced_sommerfeld_coefficient_mJ_per_K2_per_mol_of_atoms": 0.3, "density_g_per_cm3": 6.42, "volume_Å3_per_atom": 10.55, "magnetic_order": "none", "formation_energy_with_spin_orbit_eV_per_atom": -0.968, "band_gap_with_spin_orbit_eV": 0.0, "states_at_fermi_level_with_spin_orbit_per_eV_per_atom": 0.13, "dimensions_of_bonding": 3, "is_polar": false, "nearest_neighbours_Å": {"Ti–C": 2.15, "Hf–C": 2.23}, "neighbours": {"Hf": "6 C (2 at 2.23 and 4 at 2.24 Å) and 12 Ti (8 at 3.10 and 4 at 3.11 Å) [HfC₆ octahedron]", "Ti1": "6 C (2 at 2.15 and 4 at 2.19 Å), 10 Ti (2 at 3.09, 4 at 3.10 and 4 at 3.11 Å) and 2 Hf at 3.10 Å [TiC₆ octahedron]", "Ti2": "6 C at 2.19 Å, 9 Ti at 3.10 Å and 3 Hf at 3.10 Å [TiC₆ octahedron]", "Ti3": "6 C (2 at 2.15, 2 at 2.19 and 2 at 2.20 Å), 10 Ti at 3.09 to 3.12 Å and 2 Hf at 3.11 Å [TiC₆ octahedron]", "C1": "5 Ti (1 at 2.15, 2 at 2.19 and 2 at 2.20 Å) and 1 Hf at 2.23 Å", "C2": "5 Ti (1 at 2.15 and 4 at 2.19 Å) and 1 Hf at 2.24 Å"}, "lowest_mixture_of_other_formulas": [{"formula": "TiC", "space_group": "Fm-3m", "share_of_atoms": 0.833, "formation_energy_eV_per_atom": -0.98, "structure_is_from": "the Materials Project"}, {"formula": "HfC", "space_group": "Fm-3m", "share_of_atoms": 0.167, "formation_energy_eV_per_atom": -1.086, "structure_is_from": "the Materials Project"}], "energy_above_that_mixture_meV_per_atom": 30}, "notes_on_the_results": {"notes": ["No lower state came from starting with parallel spins."]}, "run_times": {"relaxation_and_ground_state": ["The learned potential PET-MAD, first guess at the structure, which DFT may not use (12 atoms): 8 s on 4 vCPUs (Intel Xeon).", "r²SCAN single point, 2 runs (12 atoms): 7 s (80 k-points, spin-polarised) and 13 s (294 k-points, light settings) on 4 vCPUs (AMD EPYC).", "r²SCAN single point, 3 runs (12 atoms): from 9 s (294 k-points, spin-polarised, light settings) to 11 s (9×9×9 k-mesh) on 16 vCPUs (AMD EPYC), summing to 30 s.", "r²SCAN relaxation (12 atoms, 288 k-points, 5 steps): 8 s on 16 vCPUs (AMD EPYC).", "r²SCAN single point with band energies (12 atoms, 360 k-points, bands at 476 k-points): 21 s on 16 vCPUs (AMD EPYC).", "r²SCAN single point with density of states (12 atoms, 180 k-points, 1,440-point k-mesh for the density of states): 9 s on 16 vCPUs (AMD EPYC).", "r²SCAN+SOC single point with density of states (12 atoms, 180 k-points, 1,440-point k-mesh for the density of states): 29 s on 16 vCPUs (AMD EPYC).", "Together these used 28 vCPU-minutes."]}}